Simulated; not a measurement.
{"formula": "Ac2O2Te", "space_group": "I4/mmm", "property": "orbital make-up of the electronic states", "method": {"name": "r²SCAN, with Löwdin's projections of the states", "program": "our DFT code", "known_error": "In our tests on 61 crystals, our DFT code and VASP agreed within 0.05 eV on a centre and 1 point on a share nine times in ten, but another choice of orbitals often changes a share by 10 to 60% of itself, and typically moves a centre by 0.1 eV, or by 0.3 for an early metal's d and 0.7 for a metal's p."}, "notes": ["Our DFT code projects the states on free atoms' orbitals, made orthogonal by Löwdin's method, and our own script averages over energy, so counts and shares are approximate.", "A shell's centre is the mean energy of the middle 80% of its filled states, over all its element's atoms, and its marks are the means around their 10% and 90% points. Its count includes its share of the bonds, so a formally empty shell has one too.", "What a shell has below the lowest energy that is counted, as in the 2s bands of N, O and F, is left out, so its count can be short.", "Energies are from the valence-band top, and states are counted down to −12 eV, or −17 for Te 5s. A shell may have gaps between its marks, so its centre is a mean and needn't be a level. Weight in a distant band can pull a mark far out, and the centre too.", "The shares of the highest filled and the lowest empty state are means over any states that are degenerate with them. Those within 0.3 eV can differ, since a flatter band nearby can outweigh that state.", "The rest of the states lies in shells that aren't named, such as most elements' outer s, or in no orbital, as between the atoms. Most metals' empty p shells aren't projected on, so their neighbours' counts and shares take in part of that weight.", "The d shell of Ac is wide enough to take in part of the neighbours' states, so its weight in the filled states can be too high.", "The f shell of Ac is empty in the free atom, so its count is mixed in from other states, and its weight in the filled states depends much on the projection.", "r²SCAN puts the empty f levels of Ac too low, so their share of the lowest empty states can be too high.", "These states are calculated without spin–orbit coupling, which would split Te 5p.", "The remaining notes are on the crystal's structure and ground state.", "The gap in r²SCAN is typically 20 to 30% too narrow, by our tests.", "With spin–orbit coupling a gap in r²SCAN is usually too narrow, so it needn't be nearer the real one than the gap without."], "values": {"filled_shells": {"Ac 6d": {"electrons_per_atom": 1.3, "centre_eV": -2.87, "lower_mark_eV": -5.7, "upper_mark_eV": -1.1}, "Ac 5f": {"electrons_per_atom": 0.4, "centre_eV": -2.35, "lower_mark_eV": -5.5, "upper_mark_eV": -0.8}, "O 2p": {"electrons_per_atom": 4.6, "centre_eV": -2.87, "lower_mark_eV": -3.5, "upper_mark_eV": -1.9}, "Te 5s": {"electrons_per_atom": 1.6, "centre_eV": -9.66, "lower_mark_eV": -9.8, "upper_mark_eV": -9.5}, "Te 5p": {"electrons_per_atom": 4.5, "centre_eV": -1.19, "lower_mark_eV": -2.4, "upper_mark_eV": -0.3}}, "shares_within_0.3_eV_of_the_valence_band_top_percent": {"Te 5p": 79, "Ac 6d": 9, "Ac 5f": 5, "O 2p": 4, "the rest": 2}, "shares_within_0.3_eV_of_the_conduction_band_bottom_percent": {"Ac 6d": 61, "O 2p": 9, "Ac 5f": 4, "Te 5s": 2, "Te 5p": 2, "the rest": 21}, "shares_of_the_highest_filled_state_percent": {"Te 5p": 80, "O 2p": 8, "Ac 6d": 6, "Ac 5f": 5, "the rest": 2}, "shares_of_the_lowest_empty_state_percent": {"Ac 6d": 58, "O 2p": 10, "Te 5s": 3, "Ac 5f": 2, "the rest": 28}}, "structure": {"cell": {"a": 4.258, "c": 13.64}, "sites": [["Ac", "4e", 0, 0, 0.3426], ["O", "4d", 0, 0.5, 0.25], ["Te", "2a", 0, 0, 0]], "relaxed_in": "r²SCAN", "starting_structure": "a calculated one from the Alexandria database"}, "ground_state": {"method": "r²SCAN", "program": "our DFT code", "energy_above_hull_meV_per_atom": 0, "magnetic_order": "none"}, "run_times": {"this_property": ["Our DFT code, r²SCAN single point with density of states (5 atoms, 6×6×6 k-mesh, 14×14×14 k-mesh for the density of states): 57 s on 4 vCPUs (Intel Xeon)."]}}